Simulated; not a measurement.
{"formula": "Ag5Bi2Br12", "space_group": "P-1", "property": "plasma frequency and Fermi velocity", "method": {"name": "r²SCAN+rVV10", "program": "The DFT code and BoltzTraP2 26.3.1", "known_error": "In our tests on 28 metals, its plasma frequencies missed the measured ones by 13% in the median and were mostly too high, most of all in the magnets Fe and FeSn, at 1.7 and 2.6 times the measured."}, "notes": ["BoltzTraP2 interpolated the bands from 586 irreducible k-points. The sums over the Fermi surface are at 300 K, without spin–orbit coupling. The plasma frequency is Drude's, unscreened. All electrons are taken to have one mean free path λ, which isn't calculated. Correlations that make electrons heavier are left out."], "caution": "Some of these results are doubtful; see the notes after them.", "structure": {"cell": {"a": 7.47, "b": 8.018, "c": 9.727, "alpha": 89.83, "beta": 100.54, "gamma": 105.81}, "sites": [["Ag", "1a", 0, 0, 0], ["Ag", "2i", 0.3499, 0.584, 0.8447], ["Ag", "2i", 0.3923, 0.0907, 0.8354], ["Bi", "2i", 0.0043, 0.2549, 0.5005], ["Br", "2i", 0.0812, 0.5226, 0.3044], ["Br", "2i", 0.0952, 1.0235, 0.3144], ["Br", "2i", 0.2448, 0.8097, 0.0088], ["Br", "2i", 0.2732, 0.3051, 0.0145], ["Br", "2i", 0.3882, 0.3518, 0.6453], ["Br", "2i", 0.3808, 0.8378, 0.6412]], "relaxed_in": "r²SCAN+rVV10", "starting_structure": "a calculated one from the Alexandria database"}, "values": {"plasma_frequency_eV": 1.01, "rms_fermi_velocity_1e5_m_per_s": 2.14, "resistivity_times_mean_free_path_1e-16_ohm_m2": 115, "lowest_plasma_frequency_eV": 0.1, "highest_plasma_frequency_eV": 1.51, "resistivity_times_mean_free_path_along_best_axis_1e-16_ohm_m2": 59.2, "resistivity_times_mean_free_path_along_worst_axis_1e-16_ohm_m2": null}, "ground_state": {"method": "r²SCAN+rVV10", "program": "dft", "energy_above_hull_meV_per_atom": 25, "magnetic_order": "none"}, "notes_on_the_results": {"notes": ["The plasma frequency is 1.51 eV at 4° from the normal to the ac plane, 0.86 at 3° from a and 0.10 normal to the ab plane, with a root mean square of 1.01. On their own k-mesh, these sums have 0.25 states per eV and atom at the Fermi level.", "The resistivity times λ is 59.2 × 10⁻¹⁶ Ω m² at 3° from the normal to the ac plane, 111 at 2° from a and 7800 normal to the ab plane, with a harmonic mean of 115. A product of over 999 isn't given as a value, since it is only rough, and the k-mesh's noise can make it far too low.", "A plasma frequency under 0.2 eV may be mostly the k-mesh's noise.", "The remaining notes are on the crystal's structure and ground state.", "The crystal's relaxation moved far from the starting structure.", "In our runs, under 1% of the halogen-rich crystals that began from a measured structure were metals without moments. So the real crystal may distort, split its valences or take moments, and have a gap, though HSE06 seldom opened one in such a metal's own structure."]}, "run_times": {"this_property": ["r²SCAN+rVV10 single point with band energies, 5 runs (19 atoms, 100 k-points): from 33 s (bands at 82 k-points) to 93 s (bands at 586 k-points) on 16 vCPUs (Intel Xeon), summing to 5.9 min.", "BoltzTraP2, band interpolation and Boltzmann transport, 3 runs (19 atoms, 5 bands): from 2 s (82 irreducible k-points) to 3 s (586 irreducible k-points) on 4 vCPUs (AMD EPYC), summing to 7 s.", "Together these used 95 vCPU-minutes."]}}